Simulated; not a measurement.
{"step": "Al(CH3)2Cl* → Al(CH3)Cl* + CH3*", "covered_by": "Br*, 10 in the cell, or 7.2 a nm²", "face": "Al₃Ta(110)", "about": "Part of a network of reactions for the thermal atomic layer deposition of Al3Ta on itself. The slab was cut from the crystal at rev-vdW-DF2's lattice (a = 3.846, c = 8.550 Å), and is 8.1 Å thick, with its lowest 57% of atoms held and Al outermost. In rev-vdW-DF2 it had the lowest surface energy of 23 endings of 9 low-index faces that aren't polar, each in its smallest cell, at chemical potentials midway between those of the film's equilibria with its two neighbouring solids. In rev-vdW-DF2's tests of this slab with Cl, CO and an adatom, a finer k-mesh than the energies' moved an energy of adsorption by up to 0.01 eV (0.7%), a wider cell (where the site was the same) by 0.01 eV (0.6%), and more held layers by 0.04 eV (2.3%), where the percentages are of those energies' mean size.", "method": "Plane-wave PAW DFT in our DFT code. rev-vdW-DF2 made the structures and vibrations, from starts that learned potentials proposed, and r²SCAN+rVV10, optB88-vdW and RPBE are single points on those structures. optB88-vdW is close kin to rev-vdW-DF2, so their agreement shows little. RPBE has no dispersion, so it binds large fragments too weakly, to the slab and to each other. A star marks what is adsorbed. Energies are electronic, with no zero-point energy unless they say so. PET-MAD ran with D3 dispersion. The slab is Al66Ta18, with its lowest 48 atoms held, in a cell of 1.40 nm² by 27.5 Å, with a dipole correction. Its k-mesh is 2×2 shifted for structures and 3×3 for energies, which are extrapolated from a Gaussian smearing of 0.2 eV. Each energy had a search for lower electronic states. rev-vdW-DF2's also tested for a magnet, and the other methods have spin only where it found one. In a bond or a structure the slab's atoms are marked (s) and the layer's (l), and z is from the slab's highest atom under the layer alone. Atoms count as bonded within 1.22 times the sum of their covalent radii plus 0.1 Å, and hollows of different stacking aren't told apart. Wavenumbers are with the slab held still, so by the reduced mass the stretch of a bond to one of its atoms is too low, by up to about half where that atom is much the lighter. The layer is held still too, so the stretch of a heavy atom's bond to one of its light atoms can be several times too low. The layer's copies are spectators, and whatever the equation names is added to them. Every structure has that same count, which stay whole on the slab but are arranged anew, and its energy is taken against the layer alone, as its own search arranged it, which needn't be the lowest way. What is added can squeeze the spectators into the rest of a small cell, which can cost more than on a wide face at this coverage. Only a metal atom that is added, bare or in a complex, may bond to spectators, and not if one of its ligands is their like. Any other bond to one counts as another species, and so as another step. Whether such a layer would form, or last at a process's temperature, isn't tested here. Each reactant and product is at its lowest found, in a cell of its own with the whole layer. But Al(CH3)2Cl* was sought by landing the free molecule, so a lower form may lie behind a barrier. A path may pass through such a form, and the values still count from the given one.", "the_layer_alone_in_rev-vdW-DF2": {"copies_by_their_bonds": {"Br to 2 Al": 8, "Br to 2 Al and 1 Ta": 1, "Br to 1 Al": 1}, "it_rebuilds_the_face": "It moves atoms of the slab by up to about 1.6 Å."}, "search": "The learned potential PET-MAD began 18 scans and 40 guesses with the bonds half made, tried tops in 32 further arrangements of the spectators, and refined the lowest. A further search put DFT's top on the clean face among the spectators. Another search began from a low pose of Al(CH3)2Cl* that DFT had relaxed, and DFT also tried pulling that apart. DFT tried only the lowest few paths, and a lower one may exist. Moves between sites, of the spectators too, are taken to be faster than the step.", "known_errors": ["Against 15 barriers of small molecules on Ru, Rh, Ir and NiAl, derived from measurements (three are those of functionals that match molecular beams, one of them RPBE), the mean absolute error was 0.41 eV (46% of the mean size) in rev-vdW-DF2, 0.50 (55%) in r²SCAN+rVV10, 0.35 (39%) in optB88-vdW and 0.16 (18%) in RPBE. On average rev-vdW-DF2 put the 7 from the gas 0.56 eV (77%) too low, the 5 splittings on the surface 0.29 eV (31%) too low and the 3 recombinations 0.28 eV (22%) too high. In rev-vdW-DF2, 29 differences between them of over 0.2 eV (0.87 on average) were 58% off, and 86% had the right sign. So rev-vdW-DF2 missed our pass mark (0.2 eV and 25%, with differences under 50% off and 85% right in sign). RPBE met it. Trends between faces are barely tested. No measured case had a halogen, a precursor or a large ligand, or was on Mo or a silicide.", "In all 26 whole reactions that were checked against tabulated enthalpies (of metal halides, carbonyls and RuO₄), all four methods put the way from the gaseous precursor to the film too far uphill, by a mean 1.6 to 1.9 eV a molecule (47% to 57% of the mean size). Their spread doesn't show this error, and how it's shared among the steps is unknown.", "That check is of clean faces. Among spectators only two values were checked, water's binding among O on Ru and CO's barrier to burning among O on Rh (with 0.44 of a layer, against the measured 0.5), and the mean absolute error was 0.18 eV (20% of the mean size) in rev-vdW-DF2, 0.33 (37%) in r²SCAN+rVV10, 0.18 (21%) in optB88-vdW and 0.27 (30%) in RPBE. These are too few for a pass.", "A lower arrangement may exist. A fragment that is no step's reactant has seldom had such a start.", "Of 161 random states and tops on covered faces, a search twice as long from another seed found one lower by over 0.1 eV for 29 (18%), by 1.12 eV at most, and only a higher one for 25. It found one for 1 of the 2 that had none.", "In 14 random cases with no spin in the narrower cells, VASP's r²SCAN+rVV10 gave the saddles' heights over their two ends within 0.008 eV of this program's on average (1.0% of their mean size), and 0.04 eV at worst."], "outcome": "The top is a saddle that was converged on DFT's forces, with a negative curvature along its mode. DFT relaxations from its two sides gave the structures before and after it. Those could stop at 0.05 eV/Å, so either may be a shelf and no true minimum.", "top_above_the_free_molecule_eV": {"covered": {"r²SCAN+rVV10": 0.08, "optB88-vdW": 0.06, "RPBE": 1.3, "signs": "agree"}, "clean": {"rev-vdW-DF2": -1.08, "r²SCAN+rVV10": -1.23, "optB88-vdW": -1.03, "RPBE": -0.23}}, "rise_of_the_top_from_the_clean_face_eV": {"r²SCAN+rVV10": 1.31, "optB88-vdW": 1.1, "RPBE": 1.53, "signs": "agree"}, "in_rev-vdW-DF2": {"apart": {"CH3*": "C to 1 Al"}, "along_the_path": {"before": {"eV_against_the_top_on_the_structures_mesh": -0.84, "parting_Al1–C2_Å": 1.96, "bonded": "it lies clear of the slab; Al to a spectator's Br"}, "top": {"eV_against_the_top_on_the_structures_mesh": 0.0, "parting_Al1–C2_Å": 3.17, "bonded": "C to 1 Al; Al to a spectator's Br"}, "after": {"eV_against_the_top_on_the_structures_mesh": -0.44, "parting_Al1–C2_Å": 3.68, "bonded": "C to 1 Al; Al to a spectator's Br (×2)"}}, "at_the_top": {"bonds_to_the_slab_Å": {"C2–Al(s)": [2.03]}, "own_bonds_Å": {"Al1–C6": 1.93, "Al1–Cl10": 2.1}, "bader_charge_e": 0.06, "bader_charges_e": {"Al1": 2.23, "C2": -0.7, "C6": -0.75, "Cl10": -0.8}, "work_function_eV": {"the_layer_alone": 5.25, "with_it": 5.1}, "to_the_nearest_spectators_Å": ["Al1–Br(l) 2.35", "H9–Br(l) 3.00", "H4–Br(l) 3.13"], "structure_Å": "Al1 0.00 0.00 3.59; C2 2.14 0.11 1.26; H3 1.38 -0.65 1.55; H4 3.12 -0.38 1.40; H5 2.10 0.99 1.90; C6 0.90 -1.60 4.20; H7 0.43 -1.92 5.14; H8 1.96 -1.39 4.40; H9 0.83 -2.42 3.47; Cl10 -0.28 1.64 4.87; Al(s) 1.66 0.54 -0.67; Br(l) -1.52 -0.06 1.80; Br(l) -1.08 -3.73 1.56; Br(l) 6.04 -0.30 0.29"}}, "notes": ["In rev-vdW-DF2 the reactant's state has a rearranged layer and slab, which by themselves lie 0.58 eV below those against which the top is taken. The path wasn't joined to it, so no energy or rate is taken from that state.", "On the clean face, the Al–C distance is already 2.66 Å in the minimum before the saddle, which is past what counts as a bond.", "The two faces' tops are bound in unlike ways, so their difference includes a change of path."], "notes_on_the_results": {"doubts": ["CH3*, with the layer, moves an atom of the slab by about 2.14 Å, so it doesn't simply lie on the face as that was cut.", "The top, with the layer, moves an atom of the slab by about 1.79 Å, so it doesn't simply lie on the face as that was cut."]}, "run_times": ["a search for a fragment's layers with the learned potential PET-MAD (100 atoms): 2,437 s on 16 vCPUs (AMD EPYC).", "anneals by molecular dynamics, and relaxations with a learned potential, and not DFT (94 atoms): 85 s on one shared H100.", "relaxations with a learned potential, and not DFT (94 atoms): 1 s on one shared H100.", "rev-vdW-DF2 relaxation of a slab in our DFT code, 5 runs (94 atoms): 61 to 144 s each on 16 vCPUs (AMD EPYC, Intel Xeon).", "rev-vdW-DF2 single point on a slab in our DFT code, with a search for lower electronic states, 4 runs (94 to 104 atoms): 32 to 316 s each on 16 vCPUs (AMD EPYC).", "a search for a fragment's poses with the learned potential PET-MAD (94 atoms): 876 s on 16 vCPUs (AMD EPYC).", "a search for a step's saddles with the learned potential PET-MAD, 5 runs (94 to 104 atoms): 531 to 3,190 s each on 16 vCPUs (AMD EPYC, Intel Xeon).", "a search for a fragment's poses among spectators with the learned potential PET-MAD (104 atoms): 961 s on 16 vCPUs (AMD EPYC).", "rev-vdW-DF2 search for a saddle and its ends in our DFT code, with the learned potential PET-MAD choosing the steps, 5 runs (104 atoms): 644 to 5,037 s each on 16 vCPUs (AMD EPYC, Intel Xeon).", "r²SCAN+rVV10 single point on a slab in our DFT code, with a search for lower electronic states, 2 runs (94 to 104 atoms): 236 to 302 s each on 16 vCPUs (Intel Xeon).", "optB88-vdW single point on a slab in our DFT code, with a search for lower electronic states, 2 runs (94 to 104 atoms): 83 to 127 s each on 16 vCPUs (Intel Xeon).", "RPBE single point on a slab in our DFT code, with a search for lower electronic states, 2 runs (94 to 104 atoms): 56 to 59 s each on 16 vCPUs (AMD EPYC, Intel Xeon).", "rev-vdW-DF2 force constants of an adsorbate by finite differences in our DFT code, 2 runs (104 atoms): 572 to 718 s each on 16 vCPUs (Intel Xeon)."]}